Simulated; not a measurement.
{"series": "Hf on Ta's site in different crystals", "what_changes": "the host, in order of its band gap", "about": "These values are gathered from the members' own records, and the series may have further members that aren't given here. A pair of members is compared in the methods that have both. The methods disagree on it if two put it in opposite orders, each by more than any stated margin, and it's otherwise too close to tell if one is within that margin. Signs are counted likewise. A percentage is null where the mean size is within the margin. Agreement between methods doesn't show that they're right.", "quantities": [{"quantity": "the donor level, at which it stops being positive, in eV below the conduction-band bottom", "methods_and_checks": ["Each member is one guest atom in a supercell at one k-point, corrected for the cell's size, and usually by a larger cell in r²SCAN, which in narrow gaps has four. With VASP its structures were searched for in PBEsol and relaxed in r²SCAN, with rVV10 where that is named. The hybrids HSE06 and DD-RSH-CAM, in our DFT code, start mainly from those and from each other's, and r²SCAN's levels are set against HSE06's band edges, so the three aren't independent. Spin–orbit coupling is left out. Where an element has several sites, members may be on different ones. A value that isn't settled is left out, and the members' own records have further doubts. On 104 measured levels r²SCAN was 14% of the gap off on average, which passed our mark. It missed on 3d metals on a site and in Ge. On 105 measured levels HSE06 was 13% of the gap off on average, which passed our mark. It missed on 3d metals on a site, on interstitials and in Ge. On 98 measured levels DD-RSH-CAM was 16% of the gap off on average, which passed our mark. It missed on 3d metals on a site, on interstitials, in Ge, on single acceptors, on interstitial hydrogen and on 3d metals. The tests of the method as it's run here weren't blind: the calculation, and our rules for which values count, were refined after results on those cases had been seen, though nothing was fitted to them. In earlier blind tests against measurement, all three passed our mark on hydrogen and missed it on single donors, and r²SCAN passed it on 3d metals and missed it on single acceptors. A level in the gap is never negative, so the tally of signs says nothing here."], "members": [{"member": "Ta3N5 (Cmcm)", "note": "It is (+3/−1) in each method.", "r²SCAN": 1.62, "HSE06": 1.51, "DD-RSH-CAM": 1.47}, {"member": "Ta2O5 (C2/c)", "note": "It is (+1/−1) in HSE06. It isn't settled in r²SCAN.", "HSE06": 3.85, "DD-RSH-CAM": 4.19}, {"member": "LiTaO3 (R3c)", "note": "It is (+3/0) in r²SCAN. It is (+1/−1) in HSE06. It is (+3/−1) in DD-RSH-CAM. It rests on a trapped carrier's orbital in r²SCAN.", "r²SCAN": 4.55, "HSE06": 4.32, "DD-RSH-CAM": 4.65}], "agreement": {"margin": 0.05, "all methods": {"on_each_member's_sign": {"agree": 3, "disagree": 0}, "on_each_pair's_order": {"agree": 3, "disagree": 0}}, "DD-RSH-CAM against HSE06": {"on_each_member's_sign": {"agree": 3, "disagree": 0}, "on_each_pair's_order": {"agree": 3, "disagree": 0}, "mean_difference": 0.21, "mean_absolute_difference_as_percent_of_the_mean_size": 7.3, "mean_absolute_difference_in_changes_between_members_as_percent_of_their_mean_size": 13.5}, "r²SCAN against HSE06": {"on_each_member's_sign": {"agree": 2, "disagree": 0}, "on_each_pair's_order": {"agree": 1, "disagree": 0}, "mean_difference": 0.17, "mean_absolute_difference_as_percent_of_the_mean_size": 5.8, "mean_absolute_difference_in_changes_between_members_as_percent_of_their_mean_size": 4.3}}}, {"quantity": "the acceptor level, at which it turns negative, in eV above the valence-band top", "methods_and_checks": ["Each member is one guest atom in a supercell at one k-point, corrected for the cell's size, and usually by a larger cell in r²SCAN, which in narrow gaps has four. With VASP its structures were searched for in PBEsol and relaxed in r²SCAN, with rVV10 where that is named. The hybrids HSE06 and DD-RSH-CAM, in our DFT code, start mainly from those and from each other's, and r²SCAN's levels are set against HSE06's band edges, so the three aren't independent. Spin–orbit coupling is left out. Where an element has several sites, members may be on different ones. A value that isn't settled is left out, and the members' own records have further doubts. On 104 measured levels r²SCAN was 14% of the gap off on average, which passed our mark. It missed on 3d metals on a site and in Ge. On 105 measured levels HSE06 was 13% of the gap off on average, which passed our mark. It missed on 3d metals on a site, on interstitials and in Ge. On 98 measured levels DD-RSH-CAM was 16% of the gap off on average, which passed our mark. It missed on 3d metals on a site, on interstitials, in Ge, on single acceptors, on interstitial hydrogen and on 3d metals. The tests of the method as it's run here weren't blind: the calculation, and our rules for which values count, were refined after results on those cases had been seen, though nothing was fitted to them. In earlier blind tests against measurement, all three passed our mark on hydrogen and missed it on single donors, and r²SCAN passed it on 3d metals and missed it on single acceptors. A level in the gap is never negative, so the tally of signs says nothing here."], "members": [{"member": "Ta3N5 (Cmcm)", "note": "It is (+3/−1) in each method.", "r²SCAN": 0.65, "HSE06": 0.76, "DD-RSH-CAM": 0.84}, {"member": "Ta2O5 (C2/c)", "note": "It is (+1/−1) in HSE06. It rests on a trapped carrier's orbital in r²SCAN.", "r²SCAN": 0.87, "HSE06": 0.9, "DD-RSH-CAM": 1.69}, {"member": "LiTaO3 (R3c)", "note": "It is (+1/−1) in HSE06. It is (+3/−1) in DD-RSH-CAM. It rests on a trapped carrier's orbital in r²SCAN.", "r²SCAN": 1.08, "HSE06": 1.11, "DD-RSH-CAM": 1.89}], "agreement": {"margin": 0.05, "all methods": {"on_each_member's_sign": {"agree": 3, "disagree": 0}, "on_each_pair's_order": {"agree": 3, "disagree": 0}}, "HSE06 against r²SCAN": {"on_each_member's_sign": {"agree": 3, "disagree": 0}, "on_each_pair's_order": {"agree": 3, "disagree": 0}, "mean_difference": 0.0567, "mean_absolute_difference_as_percent_of_the_mean_size": 6.5, "mean_absolute_difference_in_changes_between_members_as_percent_of_their_mean_size": 18.6}, "DD-RSH-CAM against r²SCAN": {"on_each_member's_sign": {"agree": 3, "disagree": 0}, "on_each_pair's_order": {"agree": 3, "disagree": 0}, "mean_difference": 0.607, "mean_absolute_difference_as_percent_of_the_mean_size": 70.0, "mean_absolute_difference_in_changes_between_members_as_percent_of_their_mean_size": 146.5}}}, {"quantity": "formation energy from the elements at 0 K, with the Fermi level in mid-gap, in eV", "methods_and_checks": ["The guest comes from its element at 0 K, and any atom that it replaces returns to its own, so no compound limits their chemical potentials. The Fermi level is in the middle of HSE06's gap, and each method has its own lowest charge there. The elements have r²SCAN's structures and magnetic orders in each method, but for weak moments and moves worth under 0.05 eV, and any change that r²SCAN found in a larger supercell is added in each. Unless it's noted otherwise, the r²SCAN and rev-vdW-DF2 values are VASP's, shifted by our DFT code's difference from it on single points in r²SCAN. The HSE06 value comes from the same code and supercells as its levels, with no dispersion forces. The rev-vdW-DF2 value comes from single points in VASP on r²SCAN's structures and spins, at each charge within 0.5 eV of the lowest in r²SCAN. HSE06's and rev-vdW-DF2's formation energies haven't been checked against measurements."], "members": [{"member": "Ta3N5 (Cmcm)", "note": "HSE06's value rests on elemental Hf and Ta, and a hybrid is poorly suited to a metal with partly filled d bands. The shift of VASP's values is 0.22 eV upwards.", "r²SCAN": -0.62, "HSE06": -0.52, "rev-vdW-DF2": -0.62}, {"member": "Ta2O5 (C2/c)", "note": "HSE06's value rests on elemental Hf and Ta, and a hybrid is poorly suited to a metal with partly filled d bands. The shift of VASP's values is 0.34 eV upwards.", "r²SCAN": -0.51, "HSE06": -0.47, "rev-vdW-DF2": -0.44}, {"member": "LiTaO3 (R3c)", "note": "HSE06's value rests on elemental Hf and Ta, and a hybrid is poorly suited to a metal with partly filled d bands. The shift of VASP's values is 0.36 eV upwards.", "r²SCAN": -0.36, "HSE06": -0.31, "rev-vdW-DF2": -0.3}], "agreement": {"margin": 0.1, "all methods": {"on_each_member's_sign": {"agree": 3, "disagree": 0}, "on_each_pair's_order": {"agree": 2, "disagree": 0, "too_close_to_tell": 1}}, "HSE06 against r²SCAN": {"on_each_member's_sign": {"agree": 3, "disagree": 0}, "on_each_pair's_order": {"agree": 2, "disagree": 0, "too_close_to_tell": 1}, "mean_difference": 0.0633, "mean_absolute_difference_as_percent_of_the_mean_size": 12.8, "mean_absolute_difference_in_changes_between_members_as_percent_of_their_mean_size": 23.1}, "rev-vdW-DF2 against r²SCAN": {"on_each_member's_sign": {"agree": 3, "disagree": 0}, "on_each_pair's_order": {"agree": 3, "disagree": 0}, "mean_difference": 0.0433, "mean_absolute_difference_as_percent_of_the_mean_size": 8.7, "mean_absolute_difference_in_changes_between_members_as_percent_of_their_mean_size": 26.9}}}]}